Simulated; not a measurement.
{"formula": "Tl3ZrBr6", "space_group": "P2_1/c", "property": "electric field gradients and quadrupole couplings", "method": {"name": "r²SCAN+rVV10", "program": "dft", "known_error": "In our tests on 74 crystals, none a known magnet or with a U, 83 quadrupole couplings lay typically 10% from the measured ones, but small ones can be far off, and in four salts with nearly degenerate d orbitals Fe's Mössbauer splittings were mostly 1.6 to 3 times too large."}, "notes": ["The gradients are for atoms at rest. Vzz is the tensor's principal value of largest size. A coupling is the size of eQVzz/h, for the isotope's tabulated quadrupole moment Q (Stone, IAEA, INDC(NDS)-0833, 2021). A site's number counts its element's sites in the structure's order.", "Spin–orbit coupling is left out, which can move the gradients at and beside Tl. In our tests it moved some heavy elements' by next to nothing, and Bi's in Bi₂Se₃ by over half.", "We haven't compared a gradient at Tl1 and Tl2 with measurement, so the known error doesn't cover it.", "The gradients are those of the magnetic state, whose order, uneven filling of the orbitals or slight distortion can give a site a gradient or an asymmetry that the structure's symmetry forbids. Where it makes a site's atoms differ, the largest is given. An NQR line leaves out the hyperfine field of that order, which would split it.", "The remaining notes are on the crystal's structure and ground state.", "Without a U, the gap in r²SCAN+rVV10 of a compound with moments on an open d shell can be several times too narrow.", "With spin–orbit coupling a gap in r²SCAN+rVV10 is usually too narrow, so it needn't be nearer the real one than the gap without.", "r²SCAN+rVV10 can choose the wrong magnetic order, or give one to a crystal that really has none."], "caution": "Some of these results are doubtful; see the notes after them.", "values": {"sites": {"Tl1": {"Vzz_1e21_V_per_m2": 6.28, "asymmetry": 0.94}, "Tl2": {"Vzz_1e21_V_per_m2": 4.99, "asymmetry": 0.72}, "Zr": {"Vzz_1e21_V_per_m2": 9.96, "asymmetry": 0.35, "isotope": "91Zr", "quadrupole_coupling_size_MHz": 42.4, "highest_NQR_line_MHz": 12.4}, "Br1": {"Vzz_1e21_V_per_m2": 10.1, "asymmetry": 0.17, "Vzz_axis": "at 13° to its shortest bond (to Zr)", "isotope": "79Br", "quadrupole_coupling_size_MHz": 75.2, "highest_NQR_line_MHz": 37.8}, "Br2": {"Vzz_1e21_V_per_m2": 13.1, "asymmetry": 0.23, "Vzz_axis": "towards a neighbouring Zr", "isotope": "79Br", "quadrupole_coupling_size_MHz": 97.5, "highest_NQR_line_MHz": 49.2}, "Br3": {"Vzz_1e21_V_per_m2": 8.61, "asymmetry": 0.91, "Vzz_axis": "towards a neighbouring Zr", "isotope": "79Br", "quadrupole_coupling_size_MHz": 64.2, "highest_NQR_line_MHz": 36.3}}}, "structure": {"cell": {"a": 7.252, "b": 8.508, "c": 12.48, "beta": 120.29}, "sites": [["Tl", "2a", 0, 0, 0], ["Tl", "4e", 0.1895, 0.1016, 0.745], ["Zr", "2d", 0.5, 0, 0.5], ["Br", "4e", 0.1377, 0.1535, 0.4546], ["Br", "4e", 0.3001, 0.7202, 0.4335], ["Br", "4e", 0.4187, 0.0561, 0.267]], "relaxed_in": "r²SCAN+rVV10", "starting_structure": "a calculated one from the Alexandria database"}, "ground_state": {"method": "r²SCAN+rVV10", "program": "dft", "energy_above_hull_meV_per_atom": 59, "magnetic_order": "ferromagnetic", "kind_of_order_is_decided_in_this_method": false}, "notes_on_the_results": {"notes": ["By Löwdin's projections, Br1's p orbital along the axis of Vzz holds 1.73 electrons, and the two across it 1.81 each on average; Br2's p orbital along the axis of Vzz holds 1.71 electrons, and the two across it 1.84 each on average; Br3's p orbital along the axis of Vzz holds 1.73 electrons, and the two across it 1.81 each on average. These counts move charge from anions to cations, so they compare only between sites with like neighbours, and to about 0.03 electron. In our tests an imbalance of under 0.2 electron followed the gradient poorly.", "Where the asymmetry is near 1, Vzz's sign and axis say little.", "The remaining notes are on the crystal's structure and ground state.", "The magnetic order is undecided, since the lowest states are too close to rank with confidence. The spins lie 7.3 Å or more apart and hardly couple, so they would be paramagnetic at all but the lowest temperatures.", "The gap depends on the order: in r²SCAN+rVV10 and on the same k-points, another state, with opposed spins and no net moment, has a gap that is 0.12 eV wider."]}, "run_times": {"this_property": ["r²SCAN+rVV10 single point with electric field gradients (20 atoms, 72 k-points, spin-polarised): 72 s on 16 vCPUs (Intel Xeon).", "r²SCAN+rVV10 single point (20 atoms, 72 k-points, spin-polarised): 91 s on 16 vCPUs (Intel Xeon).", "Together these used 43 vCPU-minutes."]}}